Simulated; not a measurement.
{"formula": "LiTlNbCl6", "space_group": "P-31c", "property": "refractive index and optical absorption", "method": {"name": "r²SCAN+rVV10 by independent particles, moved to HSE06's gap, without excitons, local fields, phonons or spin–orbit coupling", "program": "dft", "known_error": "We have no test on magnets, and in our tests on 54 other crystals with direct gaps over 1.2 eV, it missed the refractive index measured below the gap by 3% on average."}, "notes": ["Spin–orbit coupling, which is left out, may change the gap and this spectrum.", "The onsets share the error of HSE06's gap. In our one test on a magnet of a 4d or 5d metal HSE06's gap was about 2 eV wider than the measured one, and in 44 magnetic insulators of 3d metals it missed by 0.7 eV on average.", "The remaining notes are on the crystal's structure and ground state.", "Without a U, the gap in r²SCAN+rVV10 of a compound with moments on an open d shell can be several times too narrow.", "r²SCAN+rVV10 can choose the wrong magnetic order, or give one to a crystal that really has none."], "caution": "Some of these results are doubtful; see the notes after them.", "structure": {"cell": {"a": 6.508, "c": 13.27}, "sites": [["Li", "2c", "1/3", "2/3", 0.25], ["Tl", "2b", 0, 0, 0], ["Nb", "2d", "2/3", "1/3", 0.25], ["Cl", "12i", 0.0113, 0.3848, 0.6443]], "relaxed_in": "r²SCAN+rVV10", "starting_structure": "a calculated one from the Alexandria database"}, "values": {"refractive_index_at_long_wavelengths": 1.97, "electronic_permittivity": 3.89, "refractive_index_at_589_nm": 1.87, "refractive_index_at_589_nm_by_polarisation": {"across c": 1.82, "along c": 1.97}, "birefringence_at_long_wavelengths": 0.023, "birefringence_at_589_nm": 0.151, "abbe_number": null, "onset_of_direct_absorption_at_1_per_μm_eV": 1.58, "onset_above_band_gap_eV": 0.09, "onset_of_direct_absorption_at_10_per_μm_eV": 1.7, "direct_absorption_at_589_nm_per_μm": 0, "efficiency_of_an_ideal_solar_cell_0.5_μm_thick_by_direct_absorption_percent": 13.6}, "ground_state": {"method": "r²SCAN+rVV10", "program": "dft", "energy_above_hull_meV_per_atom": 51, "magnetic_order": "ferromagnetic", "kind_of_order_is_decided_in_this_method": false}, "notes_on_the_results": {"notes": ["Every transition is moved up by 1.15 eV, which makes the least direct gap 1.49 eV, as in HSE06. That is also its band gap.", "The transition across r²SCAN+rVV10's least direct gap, at M, is forbidden or nearly so: its Kane energy 2|p|²/m is under 0.01 eV. The first transition at that point whose mean Kane energy is 1 eV or more lies 2.24 eV higher.", "The polarisations' onsets lie close together: their spread, from where one reaches 1 per μm to where all do, is 0.01 eV.", "Up to 8 eV, the mean ε₂, smoothed by 0.1 eV, has 5 peaks, of which the lowest in energy and the most prominent are 1.6 at 1.7 eV, 3.3 at 5.1 eV, 1.9 at 6.3 eV and 5.0 at 7.4 eV.", "The mean index rises by 0.3379 from 656 to 486 nm, for an Abbe number of 2.6, which doesn't count, since the crystal absorbs at or near those wavelengths.", "Sunlight (AM1.5G) offers 29.2 mA/cm² above the band gap of 1.49 eV, of which a film 500 nm thick on a mirror, with no reflection at its front, absorbs 12.6. With only the radiative loss of a perfect absorber with that gap, a film's efficiency would be 13.6%. That is as uncertain as the absorption near the edge.", "The shift exceeds the gap that it corrects, so the strength of the absorption near the edge is uncertain. Where that absorption is strong, the index is uncertain too, even at long wavelengths. In a magnet one shift for all transitions is crude, and those within an ion's own shell, which colour many such crystals, are missing. With Tl, spin–orbit coupling could lower the edge by anything from almost nothing to about 1.2 eV, and no value from this spectrum is corrected for that. If p, d or f levels of Tl form a band edge, spin–orbit coupling mixes them, which can brighten a weak or forbidden transition, though not one that parity forbids.", "The remaining notes are on the crystal's structure and ground state.", "The magnetic order is undecided, since the lowest states are too close to rank with confidence.", "The gap depends on the order: in r²SCAN+rVV10 and on the same k-points, another state, with opposed spins and no net moment, has a gap that is 0.10 eV wider."]}, "run_times": {"this_property": ["HSE06 single point (18 atoms, 32 k-points, spin-polarised): 51 s on 16 vCPUs (Intel Xeon).", "r²SCAN+rVV10 single point with independent-particle optics (18 atoms, 96 k-points, 169 bands, k·p interpolation between the k-points, spin-polarised): 60 s on 16 vCPUs (Intel Xeon).", "r²SCAN+rVV10 single point with independent-particle optics (18 atoms, 96 k-points, 1 k-point for the optics, 34 empty bands, spin-polarised): 28 s on 16 vCPUs (Intel Xeon).", "Together these used 37 vCPU-minutes."]}}